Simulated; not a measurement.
{"formula": "Y8PTe4S3", "space_group": "R-3m", "property": "relaxed structure and formation energy", "method": {"name": "r²SCAN+rVV10", "program": "dft"}, "notes": ["A learned potential took the relaxation's first steps, and DFT finished it. No distortion of lower symmetry was looked for, except any that an order of spins or orbitals brings, so the crystal may be unstable against one.", "The values with spin–orbit coupling rest on a further run, with no atom moved. All the others leave it out.", "The hull is built from a list of measured and predicted phases of these elements, in the same method. Most of those were relaxed by a learned potential and then loosely by DFT, which in a few left the potential's cell as it was.", "In our tests the cohesive energies of 22 transition metals missed by 0.4 eV per atom on average, and a compound carries its elements' errors in proportion.", "The states at the Fermi level are averaged over about 0.1 eV.", "A label such as Y1 counts that element's sites, in the structure's order.", "The formation energy is relative to hcp Y (ferromagnetic in r²SCAN+rVV10, unlike the real metal; the moments lower that metal by about 40 meV per Y atom), black P (measured enthalpies usually start from red P or else from white P, which lies higher), trigonal Te and orthorhombic S₈.", "Our list of phases has no other structure of this formula, so none was compared."], "values": {"formation_energy_eV_per_atom": -1.922, "energy_above_hull_meV_per_atom": 23, "cohesive_energy_eV_per_atom": 5.52, "band_gap_eV": 0.0, "states_at_fermi_level_per_eV_per_atom": 0.26, "unenhanced_sommerfeld_coefficient_mJ_per_K2_per_mol_of_atoms": 0.61, "density_g_per_cm3": 5.6, "volume_Å3_per_atom": 25.0, "magnetic_order": "none", "formation_energy_with_spin_orbit_eV_per_atom": -1.918, "band_gap_with_spin_orbit_eV": 0.0, "states_at_fermi_level_with_spin_orbit_per_eV_per_atom": 0.26, "dimensions_of_bonding": 3, "is_polar": false, "nearest_neighbours_Å": {"Y–P": 2.74, "Y–S": 2.75, "Y–Te": 3.11}, "neighbours": {"Y1": "3 S at 2.75 Å and 3 Te at 3.12 Å [YS₃Te₃ octahedron, angles 81 to 96°]", "Y2": "1 P at 2.74 Å, 2 S at 2.76 Å, 3 Te (2 at 3.11 and 1 at 3.13 Å) and 3 Y (2 at 3.69 and 1 at 3.71 Å) [YPS₂Te₃ octahedron, angles 81 to 96°]", "P": "6 Y at 2.74 Å", "Te1": "6 Y at 3.13 Å", "Te2": "6 Y (4 at 3.11 and 2 at 3.12 Å)", "S": "6 Y (2 at 2.75 and 4 at 2.76 Å)"}, "lowest_mixture_of_other_formulas": [{"formula": "Y2TeS", "space_group": "P6_3/mmc", "share_of_atoms": 0.75, "formation_energy_eV_per_atom": -1.982, "structure_is_by_analogy": true}, {"formula": "Y2PTe", "space_group": "P6_3/mmc", "share_of_atoms": 0.25, "formation_energy_eV_per_atom": -1.838, "structure_is_by_analogy": true}], "energy_above_that_mixture_meV_per_atom": 23}, "structure": {"cell": {"a": 8.146, "c": 20.88}, "sites": [["Y", "6c", 0, 0, 0.2652], ["Y", "18h", 0.1654, 0.8346, 0.0684], ["P", "3a", 0, 0, 0], ["Te", "3b", 0, 0, 0.5], ["Te", "9d", 0.5, 0, 0.5], ["S", "9e", 0.5, 0, 0]], "relaxed_in": "r²SCAN+rVV10", "before_relaxation": {"source": "a calculated one from the Alexandria database", "space_group": "R-3m", "cell": {"a": 8.195, "c": 20.981}, "sites": [["Y", "6c", 0, 0, 0.2654], ["Y", "18h", 0.1653, 0.8347, 0.0682], ["P", "3a", 0, 0, 0], ["Te", "3b", 0, 0, 0.5], ["Te", "9d", 0.5, 0, 0.5], ["S", "9e", 0.5, 0, 0]]}}, "notes_on_the_results": {"notes": ["Through its 3 Te and 3 S, Y1 shares edges with 12 Y, and corners with 6 Y (Y–S/Te–Y 180°). Through its 1 P, 3 Te and 2 S, Y2 shares edges with 12 Y, and corners with 6 Y (Y–P/S/Te–Y 180°).", "No lower state came from starting with parallel spins."], "on_the_method": {"known_error": "On compounds with a large volume per atom in our tests, it missed measured formation enthalpies by 0.06 eV per atom and volumes by 1.7% on average. Its competing phases and elements may have used any of our builds. Put on one zero, their energies agreed within 0.13 meV per atom in nine of ten, but about one magnetic run in fifty ended in another state."}}, "run_times": {"relaxation_and_ground_state": ["The learned potential PET-MAD, first guess at the structure, which DFT may not use (16 atoms): 15 s on 4 vCPUs (AMD EPYC).", "r²SCAN+rVV10 single point, 2 runs (16 atoms): 11 s (108 k-points, light settings) and 15 s (3×3×3 k-mesh, spin-polarised) on 4 vCPUs (AMD EPYC).", "r²SCAN+rVV10 single point, 3 runs (16 atoms): from 7 s (108 k-points, spin-polarised, light settings) to 16 s (8×8×8 k-mesh) on 16 vCPUs (AMD EPYC), summing to 32 s.", "r²SCAN+rVV10 relaxation (16 atoms, 100 k-points, 5 steps): 11 s on 16 vCPUs (AMD EPYC).", "r²SCAN+rVV10 single point with band energies (16 atoms, 5×5×5 k-mesh, bands at 65 k-points): 14 s on 16 vCPUs (AMD EPYC).", "r²SCAN+rVV10 single point with density of states (16 atoms, 4×4×4 k-mesh, 8×8×8 k-mesh for the density of states): 12 s on 16 vCPUs (AMD EPYC).", "r²SCAN+rVV10+SOC single point with density of states (16 atoms, 4×4×4 k-mesh, 8×8×8 k-mesh for the density of states): 40 s on 16 vCPUs (AMD EPYC).", "Together these used 32 vCPU-minutes."]}}